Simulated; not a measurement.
{"formula": "LiClO4", "space_group": "Pnma", "property": "an error bar on a formation energy", "method": {"name": "BEEF-vdW's ensemble, starting from the crystal as relaxed in r²SCAN", "program": "VASP 6.6.1", "settings": {"compare": "elements"}, "run_in": "BEEF-vdW", "as_run": ["Energies in BEEF-vdW, by VASP. Each spread is one standard deviation over its ensemble of functionals, with the structures and densities held.", "The crystal was relaxed again in BEEF-vdW, and its volume grew by 8.8%."], "by_quantity": ["formation energy: BEEF-vdW, with its ensemble's spread"], "in_general": "The crystal, its elements and competing phases are relaxed in BEEF-vdW, which has an ensemble of variants (Wellendorff et al., 2012). All variants are GGAs with the same dispersion, so their spread misses shared errors. Of our 124 nonmagnetic compounds, 65% had a measured enthalpy within one spread. BEEF-vdW's formation enthalpies averaged 0.18 eV per atom too shallow for insulators, 0.12 for carbides, nitrides and borides, and about right for intermetallics. VASP gives the energies, their parts, forces and stresses, and ASE makes the ensemble's members from the parts. Our own scripts step the structures to their minima, take differences between phases, and work out the members' spread and shares."}, "notes": ["Energies in BEEF-vdW, by VASP. Each spread is one standard deviation over its ensemble of functionals, with the structures and densities held.", "It wasn't set against any competing phase."], "caution": "Some of these results are doubtful; see the notes after them.", "structure": {"cell": {"a": 8.653, "b": 6.776, "c": 4.826}, "sites": [["Li", "4a", 0, 0, 0], ["Cl", "4c", 0.1823, 0.25, 0.4642], ["O", "4c", 0.1301, 0.25, 0.7487], ["O", "4c", 0.3508, 0.25, 0.4545], ["O", "8d", 0.128, 0.0746, 0.3274]], "relaxed_in": "r²SCAN", "starting_structure": "a measured one from the Crystallography Open Database"}, "values": {"formation_energy_in_BEEF-vdW_in_eV_per_atom": "-0.529 (relaxed again to a volume 9% larger than its ground state's)", "spread_of_the_formation_energy_over_BEEF-vdW's_ensemble_in_eV_per_atom": "0.113 (relaxed again to a volume 9% larger than its ground state's)"}, "notes_on_the_results": {"notes": ["The crystal was relaxed again in BEEF-vdW, and its volume grew by 8.8%.", "Formation energy: −0.529 eV per atom, with a spread of 0.113, from bcc Li (space group Im-3m), Cl₂ molecules and O₂ molecules.", "In BEEF-vdW the crystal relaxed again to a volume 9% larger than its ground state's. So a difference from a value for the ground state's structure may be partly the structure's."], "on_the_method": {"uncertainty_of_the_calculation": {"formation energy": "0.11 eV per atom"}}}, "run_times": {"this_calculation": ["VASP, BEEF-vdW single point, 2 runs (24 atoms): 35 s (24 k-points, light settings) and 84 s (72 k-points) on 32 vCPUs.", "The learned potential PET-OMat, finite-difference Hessian to precondition DFT's relaxation (24 atoms): 15 s on 4 vCPUs (AMD EPYC).", "VASP, BEEF-vdW relaxation (24 atoms, 24 k-points, 5 steps): 5.3 min on 32 vCPUs (AMD EPYC).", "VASP, BEEF-vdW single point with its error ensemble (24 atoms, 72 k-points): 91 s on 32 vCPUs (AMD EPYC).", "VASP, BEEF-vdW single point with its error ensemble, 3 runs: from 11 s (1 atom, 18×18×18 k-mesh) to 4.4 min (2 atoms, 1 k-point, spin-polarised) on 16 vCPUs, summing to 7.2 min.", "Together these used 6.6 vCPU-hours."]}}